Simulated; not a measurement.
{"material": "amorphous Co₈₂Zr₁₈", "nominal_atomic_percent": {"Co": 82.0, "Zr": 18.0}, "how_its_cells_were_made": "The learned potential PET-OMat-S 1.0 cooled 4 melts of about 100 atoms (starting temperature 1800 to 1900 K) at 14 to 15 K/ps, with its pressure corrected to DFT's, to 45% of their starting temperature, and then to 300 K in a few ps. VASP, in r²SCAN at one k-point, with collinear spin from a ferromagnetic start, then relaxed each glass's atoms and volume at 0 K. So fast a quench leaves more disorder than a real glass has, and the composition may really crystallise or unmix.", "cell": "Number 3 of 4. One cell's values scatter about the glass's.", "atoms_in_the_cell": {"Co": 82, "Zr": 18}, "structure": {"method": "A learned potential's quench, relaxed in r²SCAN by VASP.", "cubic_cell_side_angstrom": 10.882, "positions_angstrom": {"Co": [[4.07, 3.57, 2.34], [6.66, 9.91, 0.61], [4.76, 4.13, 5.07], [6.12, 8.64, 4.52], [4.11, 10.21, 0.63], [8.69, 3.23, 4.83], [0.07, 8.93, 1.53], [1.86, 7.99, 6.57], [3.07, 6.98, 10.29], [5.66, 8.23, 1.96], [6.32, 8.05, 8.53], [10.19, 2.08, 2.47], [3.48, 9.54, 9.25], [7.05, 9.88, 7.28], [2.52, 4.01, 6.14], [1.27, 6.98, 0.92], [1.31, 1.11, 3.53], [8.96, 4.23, 2.66], [3.29, 1.21, 1.92], [8.54, 7.89, 7.45], [0.41, 1.87, 8.78], [1.24, 1.9, 6.5], [3.34, 4.77, 9.62], [2.64, 2.76, 8.44], [2.36, 9.89, 2.58], [0.03, 10.46, 9.74], [1.6, 8.17, 8.88], [10.62, 1.99, 0.11], [4.02, 7.35, 8.15], [9.84, 5.95, 4.1], [2.94, 2.52, 4.14], [8.47, 8.36, 1.22], [10.46, 7.75, 5.71], [0.71, 4.12, 7.59], [3.39, 7.95, 1.6], [2.25, 5.9, 7.86], [7.57, 9.59, 3.0], [5.83, 10.27, 9.39], [5.29, 10.47, 2.72], [1.0, 5.83, 5.72], [10.87, 6.61, 7.87], [7.91, 6.09, 8.82], [8.44, 2.83, 0.77], [3.85, 8.74, 4.13], [0.91, 0.39, 1.34], [8.32, 5.37, 0.53], [10.59, 9.1, 7.73], [4.27, 4.65, 7.44], [8.02, 1.29, 6.33], [6.09, 0.06, 5.07], [7.05, 3.92, 10.12], [3.38, 6.39, 5.74], [3.51, 2.83, 0.11], [10.61, 4.35, 0.91], [10.01, 6.61, 1.75], [9.64, 8.28, 3.42], [10.41, 10.47, 3.25], [2.55, 5.05, 1.14], [7.1, 4.88, 4.72], [6.51, 3.81, 2.64], [6.42, 2.53, 5.17], [2.15, 0.97, 10.39], [1.61, 2.98, 1.9], [1.93, 0.01, 8.08], [5.06, 3.14, 9.18], [7.06, 7.29, 10.68], [9.76, 2.71, 6.98], [3.61, 0.19, 4.23], [1.38, 3.48, 10.31], [0.77, 5.31, 2.71], [5.6, 5.78, 9.07], [8.07, 7.45, 5.14], [1.04, 5.69, 9.87], [6.09, 1.06, 7.7], [5.1, 1.89, 3.5], [8.07, 9.37, 9.58], [10.11, 1.24, 4.98], [4.99, 8.18, 10.53], [10.32, 0.41, 7.25], [1.84, 9.31, 0.1], [2.59, 4.81, 3.9], [4.16, 0.95, 9.15]], "Zr": [[1.34, 10.26, 5.48], [9.98, 7.63, 10.08], [4.01, 1.77, 6.45], [9.2, 5.33, 6.47], [5.26, 5.35, 0.64], [9.14, 10.83, 0.9], [8.42, 1.12, 9.05], [7.51, 6.57, 2.76], [9.65, 4.17, 9.39], [6.02, 6.56, 6.4], [4.55, 6.22, 3.44], [0.37, 3.49, 4.56], [7.78, 1.32, 3.27], [6.95, 3.62, 7.45], [1.42, 7.58, 3.67], [8.82, 9.9, 5.42], [4.4, 9.46, 6.74], [5.85, 1.65, 0.58]]}}, "density": {"method": "The volume that VASP's r²SCAN gave after the learned potential's quench.", "known_error": "Against 31 measured amorphous metals it was 3% high on average, and its root-mean-square error in a change was 9%.", "g_per_cm3": 8.34}}